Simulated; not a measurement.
{"material": "amorphous In₈₆Zn₁₄ oxide", "family": "amorphous oxide semiconductors", "design": {"base": "In", "second": "Zn", "second_percent": 14, "third": null, "third_percent": 0, "fourth": null, "fourth_percent": 0}, "nominal_atomic_percent": {"In": 35.39, "O": 58.85, "Zn": 5.76}, "method": "One cell of this glass, which learned potentials quenched from the melt and DFT then relaxed. One cell's values scatter about the glass's. Springs kept the hot anions from pairing. So fast a quench leaves more disorder than a real glass has, and the composition may really crystallise or unmix. VASP then calculated the cells in r²SCAN+rVV10 at one k-point, without spin. A cell counts as relaxed if no force is over 0.15 eV/Å. A learned potential proposes how the ions follow a strain or a field, and directions in which it slides are pinned. That can leave one cell's modulus a fifth too high. The moduli are Voigt's averages, an upper bound. Neighbours are counted within 1.32 times the cation's usual distance to its three nearest anions, and their means are over the cations. The mean bond length averages each kind of bond's median. The formation energy is from the elements' crystals and molecules, whose runs had their own cutoff and k-meshes, with no correction. The electrons' responses are plain r²SCAN's. ε∞ is from our DFT code, by perturbation theory on a 3×3×3 mesh, with the cells as VASP had relaxed them. The ions' part of κ is VASP's, with Born charges from a finite field at one k-point. The spectrum is VASP's, of independent electrons on a 3×3×3 mesh, with the empty bands raised by HSE06's shift. Tauc's line is fitted where α is 30,000 to 200,000 per cm, and no gap is given where it ends well below the cells' lowest transitions. The index is at 633 nm, from our DFT code's ε∞, with that spectrum's dispersion.", "check_against_measurements": {"summary": "Against measurements on dense films and bulk glasses of oxides and oxynitrides, this method's mean error, and its root-mean-square error in a change, were: density 1% low and 5% (45 cases); Young's modulus 18% low and 21% (29 cases); index 1% high and 3% (34 cases); dielectric constant κ 3% low and 37% (76 cases); Tauc gap 13% low and 23% (31 cases, and 1 with no value). Over amorphous materials of all sorts, they were 1% high and 2% for 50 bond lengths, and 1% high and 13% for 53 coordination numbers. No formation energy or thermal conductivity was compared. Those cases had ε∞ from VASP's finite field at one k-point, so the index and κ with our DFT code's ε∞ haven't been compared with measurements.", "properties": {"density": {"bar": "met", "least_change_taken_as_resolved": "12%"}, "Young's modulus": {"bar": "missed, with an error in a change of 21% (23% among films), against a bar of 11% and 64% for predicting no change", "least_change_taken_as_resolved": "26%"}, "refractive index": {"bar": "missed, with an error in a change of 4.1% among films, against a bar of 3.5% and 19% for predicting no change", "least_change_taken_as_resolved": "7%"}, "dielectric constant κ": {"bar": "missed, with an error in a change of 37% (45% among films), against a bar of 15% and 90% for predicting no change", "least_change_taken_as_resolved": "57%"}, "mean bond length": {"bar": "missed, with an error in a change of 2.7% among films, against a bar of 2% and 22% for predicting no change", "least_change_taken_as_resolved": "4%"}, "mean coordination number": {"bar": "missed, with an error in a change of 13% (15% among films), against a bar of 10% and 69% for predicting no change", "least_change_taken_as_resolved": "17%"}}}, "atoms_in_the_cell": {"In": 36, "O": 60, "Zn": 6}, "density_g_per_cm3": 6.778, "youngs_modulus_gpa": 100.439, "mean_coordination": 5.452, "mean_bond_length_angstrom": 2.145, "formation_energy_ev_per_atom": -1.734, "static_dielectric_constant": 17.99, "refractive_index": 2.239, "bulk_modulus_gpa": 109.937, "shear_modulus_gpa": 37.262, "electronic_dielectric_constant": 4.619, "hse06_gap_between_levels_at_gamma_ev": 1.955, "failures": [], "structure_from_the_learned_potential": {"cubic_cell_side_angstrom": 11.065, "positions_angstrom": {"In": [[7.38, 5.923, 1.855], [1.647, 0.55, 4.766], [7.787, 2.729, 1.462], [9.202, 4.167, 4.39], [10.85, 8.678, 5.721], [1.918, 4.791, 10.679], [0.284, 6.737, 2.801], [1.846, 2.984, 7.767], [3.492, 6.003, 2.241], [1.83, 4.526, 4.808], [10.21, 1.715, 6.256], [6.344, 9.153, 5.018], [4.926, 8.172, 7.516], [10.041, 8.311, 8.942], [7.308, 6.464, 7.195], [10.2, 5.077, 7.495], [9.52, 10.938, 0.044], [5.663, 8.422, 1.969], [3.678, 2.451, 2.916], [1.557, 8.061, 0.132], [5.69, 5.182, 4.51], [4.743, 6.682, 10.377], [0.405, 2.972, 2.126], [9.551, 5.529, 10.731], [2.043, 1.125, 11.027], [8.887, 0.556, 3.589], [4.674, 3.074, 10.768], [1.919, 6.361, 7.888], [3.071, 8.258, 4.95], [4.215, 10.147, 10.398], [8.06, 10.533, 7.498], [0.932, 10.79, 8.335], [4.329, 0.449, 7.626], [4.677, 4.107, 7.684], [6.457, 1.811, 5.563], [7.728, 2.457, 8.875]], "O": [[0.91, 1.709, 9.323], [3.209, 3.773, 9.316], [2.734, 4.753, 6.686], [1.727, 2.577, 3.929], [5.522, 6.396, 2.781], [3.085, 7.629, 6.864], [4.152, 5.026, 0.426], [6.018, 3.867, 6.088], [8.39, 9.783, 9.638], [7.198, 8.655, 7.091], [1.589, 9.6, 5.376], [11.031, 4.006, 0.275], [10.073, 7.736, 4.157], [3.722, 2.255, 6.97], [5.84, 6.98, 5.662], [6.596, 7.284, 0.385], [7.402, 4.485, 3.388], [0.19, 1.046, 0.986], [9.515, 2.611, 2.775], [8.693, 1.774, 10.69], [2.351, 0.232, 2.854], [0.064, 9.843, 10.01], [0.833, 4.73, 8.725], [5.426, 6.156, 8.337], [8.715, 5.422, 6.106], [9.248, 3.992, 9.016], [8.487, 2.364, 5.238], [9.181, 1.218, 7.967], [2.661, 6.845, 9.772], [7.276, 8.717, 3.216], [3.812, 4.412, 3.713], [0.074, 3.636, 6.224], [7.583, 10.906, 5.264], [8.46, 6.841, 9.012], [10.583, 0.299, 4.694], [1.606, 6.018, 1.289], [2.173, 6.573, 4.024], [1.152, 8.622, 2.136], [0.0, 7.106, 7.26], [4.77, 9.88, 6.295], [5.489, 2.518, 1.529], [4.02, 1.144, 10.09], [4.431, 9.008, 3.657], [9.703, 10.157, 2.009], [7.575, 0.76, 2.066], [5.062, 10.302, 1.255], [10.959, 7.031, 10.3], [6.44, 0.979, 7.615], [10.211, 9.779, 7.341], [3.786, 7.829, 1.024], [5.347, 8.68, 9.504], [1.162, 1.113, 6.749], [2.953, 10.237, 8.536], [2.386, 10.113, 0.298], [0.03, 4.753, 3.564], [6.014, 3.449, 9.218], [2.461, 2.853, 1.135], [7.866, 4.507, 0.435], [9.351, 6.705, 1.659], [5.063, 1.326, 4.073]], "Zn": [[7.281, 8.264, 9.951], [3.184, 9.672, 2.175], [10.41, 2.673, 10.025], [0.59, 10.486, 2.118], [9.067, 8.455, 2.637], [5.719, 0.633, 2.353]]}}, "structure_relaxed_by_dft": {"cubic_cell_side_angstrom": 11.036, "positions_angstrom": {"In": [[7.354, 5.904, 1.856], [1.663, 0.554, 4.741], [7.74, 2.717, 1.466], [9.171, 4.15, 4.376], [10.828, 8.678, 5.689], [1.893, 4.771, 10.652], [0.28, 6.719, 2.79], [1.843, 2.974, 7.742], [3.485, 5.976, 2.23], [1.821, 4.512, 4.798], [10.192, 1.703, 6.243], [6.335, 9.13, 5.01], [4.894, 8.164, 7.501], [10.02, 8.279, 8.909], [7.277, 6.443, 7.173], [10.161, 5.064, 7.468], [9.489, 10.908, 0.043], [5.648, 8.401, 1.964], [3.653, 2.43, 2.905], [1.55, 8.046, 0.126], [5.664, 5.16, 4.5], [4.74, 6.66, 10.343], [0.382, 2.971, 2.119], [9.507, 5.504, 10.689], [2.038, 1.133, 11.012], [8.867, 0.546, 3.578], [4.66, 3.068, 10.745], [1.907, 6.34, 7.867], [3.081, 8.217, 4.923], [4.206, 10.116, 10.377], [8.049, 10.505, 7.481], [0.938, 10.76, 8.322], [4.323, 0.458, 7.621], [4.664, 4.11, 7.663], [6.441, 1.807, 5.565], [7.701, 2.444, 8.856]], "O": [[0.915, 1.699, 9.299], [3.2, 3.765, 9.293], [2.739, 4.748, 6.664], [1.706, 2.573, 3.916], [5.501, 6.383, 2.781], [3.051, 7.632, 6.85], [4.168, 5.015, 0.432], [6.024, 3.865, 6.087], [8.372, 9.763, 9.613], [7.205, 8.621, 7.07], [1.602, 9.575, 5.302], [10.977, 3.995, 0.276], [10.038, 7.71, 4.146], [3.724, 2.255, 6.935], [5.79, 6.97, 5.643], [6.583, 7.265, 0.386], [7.363, 4.448, 3.374], [0.177, 1.055, 0.984], [9.471, 2.594, 2.774], [8.646, 1.761, 10.67], [2.394, 0.282, 2.818], [0.07, 9.803, 9.992], [0.821, 4.705, 8.7], [5.407, 6.142, 8.312], [8.682, 5.414, 6.072], [9.208, 3.976, 8.98], [8.465, 2.36, 5.25], [9.182, 1.212, 7.967], [2.662, 6.826, 9.742], [7.261, 8.676, 3.215], [3.799, 4.388, 3.706], [0.081, 3.633, 6.194], [7.581, 10.873, 5.258], [8.443, 6.808, 8.987], [10.571, 0.286, 4.677], [1.599, 5.999, 1.285], [2.164, 6.546, 4.012], [1.159, 8.604, 2.144], [11.034, 7.09, 7.222], [4.777, 9.876, 6.286], [5.45, 2.494, 1.54], [4.015, 1.142, 10.053], [4.435, 9.013, 3.648], [9.67, 10.132, 1.996], [7.537, 0.754, 2.076], [5.083, 10.27, 1.229], [10.937, 7.0, 10.27], [6.433, 0.974, 7.621], [10.201, 9.761, 7.324], [3.772, 7.812, 1.013], [5.343, 8.66, 9.477], [1.181, 1.105, 6.73], [2.957, 10.188, 8.511], [2.374, 10.095, 0.3], [0.021, 4.74, 3.547], [5.99, 3.442, 9.192], [2.444, 2.881, 1.119], [7.82, 4.489, 0.431], [9.327, 6.671, 1.647], [5.047, 1.332, 4.086]], "Zn": [[7.268, 8.246, 9.928], [3.162, 9.642, 2.172], [10.373, 2.649, 9.996], [0.59, 10.464, 2.106], [9.044, 8.431, 2.613], [5.686, 0.607, 2.376]]}}, "run_times": ["melt and quench on the learned potential PET-MAD-S 1.6 (102 atoms): 2,535 s on 16 vCPUs (Intel Xeon).", "r²SCAN response to a field in our DFT code, 4 runs (102 atoms): 33 to 35 s each on one H100."]}